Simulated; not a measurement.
{"formula": "Ba6Nb2O11", "space_group": "P1", "property": "second-order optical susceptibility", "method": {"name": "r²SCAN perturbation theory to third order, for the electrons at low frequency with the ions held", "program": "The DFT code, with our own scripts for the figures over directions", "known_error": "In our tests on 17 crystals with gaps over 1.5 eV in r²SCAN, a main entry was typically 15% from the one measured with infrared light and at worst 3 times it, in NaNO₂, and small entries were far rougher."}, "notes": ["The response has local fields but no excitons, and keeps r²SCAN's own gap, which is about 4.0 eV on its k-mesh, though a mesh can miss the band edges.", "d is half of χ⁽²⁾, in Voigt's notation with x along a and y in the plane of a and b. Symmetry, and Kleinman's at low frequency, gives the entries that aren't listed, and all change sign in the inverted crystal.", "A powder's d is Kurtz and Perry's root mean square over orientations, which ignores phase matching. The largest d is a size, without its sign.", "Miller's ratio is the powder's d over the cube of the mean linear susceptibility.", "The remaining notes are on the crystal's structure and ground state.", "In a wide-gap oxide of Ti, V, Nb, Ta, Mo or W, the gap in r²SCAN is typically 0 to 15% below the measured edge of absorption, by our tests."], "values": {"powder_d_pm_per_V": 0.62, "largest_d_with_pump_and_harmonic_polarised_alike_pm_per_V": 1.15, "light_polarised_for_that_d": "at θ = 87° from z and φ = 59° from x", "d_pm_per_V": {"d22": -0.74, "d23": 0.69, "d12": -0.4, "d11": -0.28, "d16": -0.25, "d13": 0.18, "d32": -0.16, "d31": 0.13, "d14": -0.05, "d33": -0.01}, "refractive_indices_for_light_polarised": {"at θ = 79° from z and φ = 145° from x": 1.993, "at θ = 65° from z and φ = −120° from x": 2.016, "at θ = 28° from z and φ = 34° from x": 2.018}, "miller_ratio_pm_per_V": 0.022}, "structure": {"cell": {"a": 6.188, "b": 6.196, "c": 20.402, "alpha": 91.09, "beta": 97.44, "gamma": 119.54}, "sites": [["Ba", "1a", 0, 0, 0], ["Ba", "1a", 0.0391, 0.4949, 0.6838], ["Ba", "1a", 0.1097, 0.0774, 0.1837], ["Ba", "1a", 0.1797, 0.0384, 0.3732], ["Ba", "1a", 0.2681, 0.6294, 0.8735], ["Ba", "1a", 0.3885, 0.1807, 0.7159], ["Ba", "1a", 0.4752, 0.7615, 0.2161], ["Ba", "1a", 0.5282, 0.7223, 0.4058], ["Ba", "1a", 0.6174, 0.2939, 0.9053], ["Ba", "1a", 0.659, 0.8078, 0.5894], ["Ba", "1a", 0.7249, 0.3666, 0.0888], ["Ba", "1a", 0.9385, 0.4379, 0.5006], ["Nb", "1a", 0.2952, 0.1173, 0.5447], ["Nb", "1a", 0.3641, 0.6821, 0.0447], ["Nb", "1a", 0.7561, 0.3992, 0.2947], ["Nb", "1a", 0.8281, 0.8347, 0.7946], ["O", "1a", 0.0058, 0.5313, 0.3712], ["O", "1a", 0.0275, 0.4567, 0.9885], ["O", "1a", 0.1259, 0.8378, 0.6024], ["O", "1a", 0.1973, 0.9927, 0.8256], ["O", "1a", 0.1991, 0.7991, 0.1048], ["O", "1a", 0.2346, 0.3456, 0.6014], ["O", "1a", 0.3136, 0.4092, 0.1038], ["O", "1a", 0.3648, 0.8955, 0.4895], ["O", "1a", 0.4165, 0.9578, 0.9868], ["O", "1a", 0.4411, 0.4004, 0.2946], ["O", "1a", 0.4591, 0.6219, 0.7634], ["O", "1a", 0.4641, 0.387, 0.4854], ["O", "1a", 0.5226, 0.5571, 0.985], ["O", "1a", 0.5734, 0.0609, 0.3259], ["O", "1a", 0.6245, 0.2343, 0.6042], ["O", "1a", 0.7032, 0.9018, 0.0988], ["O", "1a", 0.7678, 0.9583, 0.8715], ["O", "1a", 0.8066, 0.2653, 0.2181], ["O", "1a", 0.8288, 0.5202, 0.7948], ["O", "1a", 0.8851, 0.738, 0.2636], ["O", "1a", 0.8872, 0.01, 0.7181], ["O", "1a", 0.9589, -0.0014, 0.4858]], "relaxed_in": "r²SCAN", "starting_structure": "a guess, made by putting other elements into another crystal's structure, and relaxing or resizing it with learned potentials"}, "ground_state": {"method": "r²SCAN", "program": "dft", "energy_above_hull_meV_per_atom": 0, "magnetic_order": "none"}, "run_times": {"this_property": ["r²SCAN DFPT Raman tensors and χ⁽²⁾ with their ground state (38 atoms, 9 k-points, 32-point k-mesh for the density and further k-points of its own for the field's response): 7.0 min on 16 vCPUs (Intel Xeon)."]}}